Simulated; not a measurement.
{"series": "Si adatoms on faces of Ag", "what_changes": "the face", "about": "These values are gathered from the members' own records, and the series may have further members that aren't given here. A pair of members is compared in the methods that have both. The methods disagree on it if two put it in opposite orders, each by more than any stated margin, and it's otherwise too close to tell if one is within that margin. Signs are counted likewise. A percentage is null where the mean size is within the margin. Agreement between methods doesn't show that they're right.", "quantities": [{"quantity": "barrier for hopping, in the easiest direction, in eV", "methods_and_checks": ["Plane-wave PAW in the DFT code. Sites and paths were searched on a learned potential that was corrected to each member's first method, and were converged in every semilocal one, while any hybrid's values are single points. A barrier for hopping is the highest saddle on the lowest route that was found from the adatom's lowest site to a copy of it, less that site's energy. On flat faces, mostly of metals, r²SCAN+rVV10's barriers have a median error of 26% against 87 measurements, which misses our mark of 20%."], "members": [{"member": "Ag(100)", "r²SCAN+rVV10": 0.919, "PBEsol": 0.967, "RPBE": 0.849}, {"member": "Ag(110)", "r²SCAN+rVV10": 0.297, "PBEsol": 0.315, "RPBE": 0.261}, {"member": "Ag(111)", "r²SCAN+rVV10": 0.084, "PBEsol": 0.093, "RPBE": 0.058}], "agreement": {"margin": 0.02, "all methods": {"on_each_member's_sign": {"agree": 3, "disagree": 0}, "on_each_pair's_order": {"agree": 3, "disagree": 0}}, "PBEsol against r²SCAN+rVV10": {"on_each_member's_sign": {"agree": 3, "disagree": 0}, "on_each_pair's_order": {"agree": 3, "disagree": 0}, "mean_difference": 0.025, "mean_absolute_difference_as_percent_of_the_mean_size": 5.8, "mean_absolute_difference_in_changes_between_members_as_percent_of_their_mean_size": 4.7}, "RPBE against r²SCAN+rVV10": {"on_each_member's_sign": {"agree": 3, "disagree": 0}, "on_each_pair's_order": {"agree": 3, "disagree": 0}, "mean_difference": -0.044, "mean_absolute_difference_as_percent_of_the_mean_size": 10.2, "mean_absolute_difference_in_changes_between_members_as_percent_of_their_mean_size": 5.3}}}, {"quantity": "barrier for exchange with a surface atom, in eV", "methods_and_checks": ["Plane-wave PAW in the DFT code. Sites and paths were searched on a learned potential that was corrected to each member's first method, and were converged in every semilocal one, while any hybrid's values are single points. In an exchange the adatom takes a surface atom's place, and that atom becomes the adatom. On flat faces, mostly of metals, r²SCAN+rVV10's barriers have a median error of 26% against 87 measurements, which misses our mark of 20%."], "members": [{"member": "Ag(100)", "r²SCAN+rVV10": 0.447, "PBEsol": 0.453, "RPBE": 0.263}, {"member": "Ag(110)", "r²SCAN+rVV10": 0.284, "PBEsol": 0.301, "RPBE": 0.216}, {"member": "Ag(111)", "r²SCAN+rVV10": 0.629, "PBEsol": 0.67, "RPBE": 0.37}], "agreement": {"margin": 0.02, "all methods": {"on_each_member's_sign": {"agree": 3, "disagree": 0}, "on_each_pair's_order": {"agree": 3, "disagree": 0}}, "PBEsol against r²SCAN+rVV10": {"on_each_member's_sign": {"agree": 3, "disagree": 0}, "on_each_pair's_order": {"agree": 3, "disagree": 0}, "mean_difference": 0.0213, "mean_absolute_difference_as_percent_of_the_mean_size": 4.7, "mean_absolute_difference_in_changes_between_members_as_percent_of_their_mean_size": 10.1}, "RPBE against r²SCAN+rVV10": {"on_each_member's_sign": {"agree": 3, "disagree": 0}, "on_each_pair's_order": {"agree": 3, "disagree": 0}, "mean_difference": -0.17, "mean_absolute_difference_as_percent_of_the_mean_size": 37.6, "mean_absolute_difference_in_changes_between_members_as_percent_of_their_mean_size": 55.4}}}, {"quantity": "adsorption energy, in eV", "methods_and_checks": ["Plane-wave PAW in the DFT code. Sites and paths were searched on a learned potential that was corrected to each member's first method, and were converged in every semilocal one, while any hybrid's values are single points. An adsorption energy is from the clean slab and the free atom, and is negative where the atom binds. Against 26 measured adsorption energies of metal atoms, nearly all on metals, r²SCAN+rVV10's median error is 26% (0.53 eV; always guessing the measured median gives 15%), and it binds too strongly in 21. That misses our mark of 10%."], "members": [{"member": "Ag(100)", "r²SCAN+rVV10": -4.088, "PBEsol": -4.449, "RPBE": -3.487}, {"member": "Ag(110)", "r²SCAN+rVV10": -4.271, "PBEsol": -4.623, "RPBE": -3.553}, {"member": "Ag(111)", "r²SCAN+rVV10": -3.266, "PBEsol": -3.635, "RPBE": -2.711}], "agreement": {"margin": 0.02, "all methods": {"on_each_member's_sign": {"agree": 3, "disagree": 0}, "on_each_pair's_order": {"agree": 3, "disagree": 0}}, "PBEsol against r²SCAN+rVV10": {"on_each_member's_sign": {"agree": 3, "disagree": 0}, "on_each_pair's_order": {"agree": 3, "disagree": 0}, "mean_difference": -0.361, "mean_absolute_difference_as_percent_of_the_mean_size": 9.3, "mean_absolute_difference_in_changes_between_members_as_percent_of_their_mean_size": 1.7}, "RPBE against r²SCAN+rVV10": {"on_each_member's_sign": {"agree": 3, "disagree": 0}, "on_each_pair's_order": {"agree": 3, "disagree": 0}, "mean_difference": 0.625, "mean_absolute_difference_as_percent_of_the_mean_size": 16.1, "mean_absolute_difference_in_changes_between_members_as_percent_of_their_mean_size": 16.2}}}]}